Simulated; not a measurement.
{"formula": "La2Mo2O7", "space_group": "Pnnm", "property": "vacancy", "of": {"defect": "O vacancy", "site": ["O", "2a", 0, 0, 0], "charge": 0}, "method": {"name": "r²SCAN+U (U = 2.7 eV on Mo) supercell, relaxed in a fixed cell", "program": "dft"}, "notes": ["Those differ slightly, which adds to the error of any difference between the runs, and can by itself fail a check.", "It is in an antiferromagnetic supercell of 88 atoms that repeats every 9.9 Å.", "With a U, the energy of elemental O has a shift that is fitted to measured formation enthalpies.", "In the compound the chemical potential of O is at most its element's, and wherever it is lower, the vacancy costs less by as much.", "Only the neutral defect was calculated, though in a crystal with a gap a charged one may cost less.", "An element's sites are numbered in the order in which the structure lists them.", "The remaining notes are on the crystal's structure and ground state.", "A real form can lie above another if it is made at high pressure or temperature. DFT can also misrank two forms, as r²SCAN puts rutile above anatase, and hcp Co above bcc.", "The gap in r²SCAN+U may be too narrow, but a U on Mo or W can also open a gap in a crystal that is really a metal.", "r²SCAN+U can choose the wrong magnetic order, or give one to a crystal that really has none."], "caution": "The crystal's structure or ground state is in some doubt; see the notes after the results.", "values": {"formation_energy_with_its_atom_put_in_its_element_eV": 3.96, "element_as": "O₂'s fitted energy", "change_of_net_moment_muB": 2.0}, "structure": {"cell": {"a": 6.041, "b": 12.414, "c": 3.929}, "sites": [["La", "4g", 0.3973, 0.3445, 0], ["Mo", "4g", 0.311, 0.0534, 0], ["O", "2a", 0, 0, 0], ["O", "4g", 0.1459, 0.201, 0], ["O", "4g", 0.2295, 0.5438, 0], ["O", "4g", 0.3882, 0.884, 0]], "relaxed_in": "r²SCAN+U (U = 2.7 eV on Mo)", "starting_structure": "a measured one from the Crystallography Open Database"}, "ground_state": {"method": "r²SCAN+U", "program": "dft", "energy_above_hull_meV_per_atom": 67, "magnetic_order": "antiferromagnetic"}, "notes_on_the_results": {"notes": ["Of the sites that DFT relaxed, the cheapest is O1.", "Relaxing moves the nearest atoms: 2 Mo by 0.08 Å outwards on average. The distances that shorten by 0.4 Å or more, to under 3.6 Å, are 2 O–O from 3.44 to 2.84 Å and 1 O–O from 3.93 to 3.53 Å.", "The crystal's gap in r²SCAN+U is 1.20 eV, and the vacancy leaves no level deep in it, and no free electrons or holes. Its filled levels lie up to about 0.2 eV above the valence band, so any electrons that it frees lie there or lower.", "Taken as a simple anion's, the vacancy frees two electrons. A U can hold them on single atoms, so relaxations were started with them on chosen atoms, and with none chosen. In the lowest, they go mainly to 2 Mo at 4.4 Å from the empty site. The moment within those atoms' spheres is 1.4 μB, against 0.9 in the crystal. Of the four starts, one ended in that state. The start on 2 Mo at 2.0 Å ended with them on 1 Mo at 2.0 Å and 1 Mo at 4.4 Å, 0.20 eV higher. The start on 1 Mo at 2.0 Å and 1 Mo at 4.2 Å ended with them on 1 Mo at 4.2 Å and 1 Mo at 4.4 Å, 0.10 eV higher. The start on 1 Mo at 4.2 Å and 1 Mo at 4.4 Å ended with them on 1 Mo at 4.2 Å and 1 Mo at 4.4 Å, 0.10 eV higher. Other placements may be lower.", "A learned potential (PET-OMat) gave DFT its first guesses, and found no other low minimum by pushing the atoms around this vacancy. Also relaxed: O3, 0.46 eV higher (its largest move is O's 0.66 Å and its shortest new contact is Mo–O at 2.89 Å). Further sites were relaxed only with that potential, which can't rule out O2 and O4.", "The remaining notes are on the crystal's structure and ground state.", "The crystal lies 67 meV per atom above another structure of this formula, one built by analogy with a form of Sm₂Mo₂O₇, in space group I4_1/a.", "A U works against bonds between atoms of Mo or W, and favours moments in their place: in our tests with r²SCAN, it removed the pairs of MoO₂'s measured structure, and took the real La₂Mo₂O₇ from 9 to 67 meV per atom above the hull. This crystal has such bonds, so its energy above the hull is probably too high. Here such atoms have moments and lie near enough to bond, so those moments, the structure and any gap may be false."]}, "run_times": {"this_property": ["The learned potential PET-OMat, relaxations of a supercell with a vacancy (87 atoms, 4 defect positions): 79 s on 16 vCPUs (Intel Xeon).", "r²SCAN+U relaxation in a fixed cell, 7 runs (8 k-points, spin-polarised): from 3.5 min (87 atoms, 7 steps) to 9.9 min (87 atoms, 17 steps) on 16 vCPUs (AMD EPYC), summing to 42 min.", "r²SCAN+U single point, 3 runs (spin-polarised): from 28 s (44 atoms, 16 k-points) to 2.0 min (87 atoms, 16 k-points) on 16 vCPUs (AMD EPYC), summing to 3.1 min.", "r²SCAN+U relaxation in a fixed cell, with its SCF unconverged (87 atoms, 8 k-points, spin-polarised): 15 min on 16 vCPUs (AMD EPYC).", "r²SCAN+U relaxation in a fixed cell (87 atoms, 8 k-points, spin-polarised, 14 steps): 2.3 h on 32 vCPUs (AMD EPYC).", "Together these used 90 vCPU-hours.", "Its runs, timed or not, include those on the perfect crystal, but not any shared ones behind its element's energy."]}}